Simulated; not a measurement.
{"formula": "As2O3", "space_group": "P2_1/c", "property": "lattice thermal conductivity", "of": {"temperature_K": 300}, "method": {"name": "the phonons' Boltzmann equation with three-phonon, four-phonon and isotope scattering, and wave-like tunnelling between branches, on forces from r²SCAN+rVV10", "program": "The DFT code, phono3py 4.13 and FourPhonon 1.3, with our own scripts for the force constants", "known_error": "In our test of r²SCAN+rVV10 near 300 K on 14 crystals of layers or chains, and none of molecules, it was typically a factor of 1.4 from the measured value, and mostly too high."}, "notes": ["The conductivity is a mean over directions, for the perfect lattice as it is at 0 K, whether or not that survives to this temperature.", "The force constants were fitted to the forces in 70 randomly displaced supercells, with Born charges found by perturbation theory with r²SCAN.", "Across weak bonds the value is the least sure: in three layered crystals, other random supercells moved it by 11 to 24%, and the ratio of the best direction to the worst by up to 37%.", "The strongest bonds set the cubic forces' share, which says little of a loosely held atom.", "The carriers' medians are weighted by the heat that each mode carries, and that of the free path needn't be the product of the other two. These medians follow whichever modes still carry the heat, so more scattering can raise them.", "The carriers' speed along a direction is only its part that way, and the figures that name no direction are of the mean.", "Branches are counted from the lowest at each wavevector.", "The phonons' mesh has 385 wavevectors, and a listed mode's share of the heat is that of all its equivalent wavevectors together. The modes nearest Γ also stand for the longer waves that the mesh misses, so their shares, and those of the lowest frequencies, depend on the mesh. The four-phonon rates are sampled at random, so the lifetime and share of a mode that is scattered mostly that way can be far off.", "Tunnelling between branches is in the conductivity, and is left out of the shares of the heat and of the medians.", "The grains' walls are taken to scatter every phonon. The values by axis within one grain have the bulk crystal's tunnelling.", "An element's sites are numbered in the order in which the structure lists them.", "Wavevectors q are in the reciprocal axes of the conventional cell.", "The remaining notes are on the crystal's structure and ground state.", "The gap in r²SCAN+rVV10 is typically 20 to 30% too narrow, by our tests."], "structure": {"cell": {"a": 4.525, "b": 12.844, "c": 6.68, "beta": 127.92}, "sites": [["As", "4e", 0.1551, 0.1481, 0.1493], ["As", "4e", 0.2852, 0.099, 0.7413], ["O", "4e", -0.0006, 0.5997, 0.6564], ["O", "4e", 0.1408, 0.2176, 0.5678], ["O", "4e", 0.3129, 0.6399, 0.4491]], "relaxed_in": "r²SCAN+rVV10", "starting_structure": "a measured one from the Crystallography Open Database"}, "values": {"conductivity_W_per_m_K": 2.0, "conductivity_by_axis_W_per_m_K": {"a": 3.2, "b": 1.1, "c": 2.4}, "principal_conductivities_W_per_m_K": [1.1, 1.6, 3.2], "isotopically_pure_conductivity_W_per_m_K": 2.0, "conductivity_in_100_nm_grains_W_per_m_K": 1.7, "conductivity_by_axis_within_one_100_nm_grain_W_per_m_K": {"a": 2.6, "b": 0.96, "c": 2.0}, "frequency_below_which_heat_is_carried_in_100_nm_grains_cm-1": {"50%": 52, "90%": 487}, "percent_of_heat_by_the_lowest_three_branches_in_100_nm_grains": 45, "lattice_thermal_diffusivity_mm2_per_s": 0.95, "isochoric_heat_capacity_MJ_per_m3_K": 2.06, "heat_carriers": {"median_free_path_nm": 12, "median_speed_km_per_s": 1.8, "median_lifetime_ps": 6.3, "percent_of_heat_capacity_that_carries_half_the_heat": 1.9}, "heat_carriers_along_the_best_direction": {"median_speed_km_per_s": 1.7, "median_lifetime_ps": 6.3, "percent_of_heat_capacity_that_carries_half_the_heat": 1.3}, "heat_carriers_along_the_worst_direction": {"median_speed_km_per_s": 1.1, "median_lifetime_ps": 6.7, "percent_of_heat_capacity_that_carries_half_the_heat": 0.77}, "frequency_below_which_heat_is_carried_cm-1": {"50%": 44, "90%": 304}, "percent_of_heat_by_frequency_cm-1": {"0 to 100": 79, "100 to 200": 5, "200 to 300": 6, "300 to 400": 1, "400 to 500": 1, "500 to 600": 3, "600 to 700": 2, "over 700": 3}, "percent_of_heat_by_branch": {"1": 14, "2": 19, "3": 18, "4": 6, "5": 9, "6": 5, "7 to 60": 28}, "modes_that_carry_the_most_heat": [{"branch": 3, "at": "q = (1/11, 1/5, −1/7)", "equivalent_wavevectors": 4, "frequency_cm-1": 31, "speed_km_per_s": 3.5, "lifetime_ps": 18, "percent_of_heat": 2.9}, {"branch": 3, "at": "q = (1/11, 0, −1/7)", "equivalent_wavevectors": 2, "frequency_cm-1": 28, "speed_km_per_s": 3.9, "lifetime_ps": 22, "percent_of_heat": 2.7}, {"branch": 3, "at": "q = (1/11, 0, 0)", "equivalent_wavevectors": 2, "frequency_cm-1": 29, "speed_km_per_s": 3.7, "lifetime_ps": 18, "percent_of_heat": 2.2}, {"branch": 3, "at": "q = (1/11, 1/5, 0)", "equivalent_wavevectors": 4, "frequency_cm-1": 31, "speed_km_per_s": 3.4, "lifetime_ps": 11, "percent_of_heat": 1.7}, {"branch": 2, "at": "q = (1/11, 0, −1/7)", "equivalent_wavevectors": 2, "frequency_cm-1": 16, "speed_km_per_s": 2.3, "lifetime_ps": 36, "percent_of_heat": 1.5}, {"branch": 2, "at": "q = (1/11, 1/5, −1/7)", "equivalent_wavevectors": 4, "frequency_cm-1": 21, "speed_km_per_s": 2.3, "lifetime_ps": 20, "percent_of_heat": 1.4}, {"branch": 2, "at": "q = (0, 1/5, 0)", "equivalent_wavevectors": 2, "frequency_cm-1": 10, "speed_km_per_s": 1.9, "lifetime_ps": 78, "percent_of_heat": 1.3}, {"branch": 2, "at": "q = (1/11, 0, 0)", "equivalent_wavevectors": 2, "frequency_cm-1": 17, "speed_km_per_s": 2.1, "lifetime_ps": 32, "percent_of_heat": 1.3}], "heat_capacity_weighted_anharmonic_linewidth_percent_of_frequency": 3.1, "that_linewidth_without_four_phonon_scattering_percent": 1.9, "cubic_forces_at_classical_thermal_displacements_percent_of_harmonic": 15, "four_phonon_percent_of_heat_carrying_phonons_scattering": 25, "tunnelling_percent_of_conductivity": 11}, "ground_state": {"method": "r²SCAN+rVV10", "program": "dft", "energy_above_hull_meV_per_atom": 0, "magnetic_order": "none"}, "notes_on_the_results": {"notes": ["The direction of the lowest principal value lies along b.", "The conductivity would be 43% higher without four-phonon scattering, and 2% lower in the relaxation-time approximation.", "Our own correction for the longest sound waves, which phono3py's mesh samples poorly, gives 10% of the conductivity.", "Tunnelling isn't calculated again for the mean values without four-phonon scattering, with one isotope of each element and in grains, but is held at 0.21 W/(m K).", "By the fitted force constants, the lowest optical mode at Γ is 32 cm⁻¹, moving the atoms mostly along a, with 75% of its kinetic energy on As (39% on As1 and 36% on As2) and 25% on O; and the lowest mode of the waves that double the cell, at q = (0, 1/2, 0), is 22 cm⁻¹, moving the atoms mostly along a, with 75% of its kinetic energy on As (38% on As1 and 37% on As2) and 25% on O. Under 40 cm⁻¹ the fit can be off by tens of cm⁻¹, and can hide a weak instability.", "A separate calculation of its harmonic spectrum, by frozen waves, found no imaginary mode at its own wavevectors."]}, "run_times": {"this_property": ["Drawing of randomly displaced supercells: 2 s on 4 vCPUs (AMD EPYC).", "r²SCAN+rVV10 single point, 72 runs: from 8 s (80 atoms, 2 k-points) to 44 s (100 atoms, 2×2×2 k-mesh) on 16 vCPUs (AMD EPYC), summing to 17 min.", "r²SCAN+rVV10 single point, 2 runs (60 atoms, 3 k-points): 18 to 20 s each on 4 vCPUs (AMD EPYC).", "r²SCAN DFPT permittivity and Born charges with their ground state (20 atoms, 30 k-points, further k-points of its own for the field's response): 22 s on 16 vCPUs (AMD EPYC).", "phono3py and FourPhonon, phonon Boltzmann transport with three-phonon scattering and randomly sampled four-phonon processes, after a fit of force constants to given forces (20 atoms, 385 three-phonon q-points): 11 min on 16 vCPUs (AMD EPYC).", "Together these used 7.4 vCPU-hours."]}}